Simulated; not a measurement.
{"series": "Adatoms on Co(0001) under 1.5% of biaxial tension", "what_changes": "the adatom", "about": "These values are gathered from the members' own records, and the series may have further members that aren't given here. A pair of members is compared in the methods that have both. The methods disagree on it if two put it in opposite orders, each by more than any stated margin, and it's otherwise too close to tell if one is within that margin. Signs are counted likewise. A percentage is null where the mean size is within the margin. Agreement between methods doesn't show that they're right.", "quantities": [{"quantity": "barrier for hopping, in the easiest direction, in eV", "methods_and_checks": ["Plane-wave PAW in the DFT code. Sites and paths were searched on a learned potential that was corrected to each member's first method, and were converged in every semilocal one, while any hybrid's values are single points. A barrier for hopping is the highest saddle on the lowest route that was found from the adatom's lowest site to a copy of it, less that site's energy. On flat faces, mostly of metals, r²SCAN+rVV10's barriers have a median error of 26% against 87 measurements, which misses our mark of 20%. No strained, capped, alloyed or partly covered metal was among them."], "members": [{"member": "Al", "RPBE": 0.038, "r²SCAN+rVV10": 0.153}, {"member": "Ti", "RPBE": 0.192, "r²SCAN+rVV10": 0.131}, {"member": "Co", "RPBE": 0.135, "r²SCAN+rVV10": 0.068}, {"member": "Ni", "RPBE": 0.151, "r²SCAN+rVV10": 0.054}, {"member": "Cu", "RPBE": 0.065, "r²SCAN+rVV10": 0.07}, {"member": "Mo", "note": "Its own record lists a doubt.", "RPBE": 0.317, "r²SCAN+rVV10": 0.259}, {"member": "Ru", "RPBE": 0.119, "r²SCAN+rVV10": 0.072}, {"member": "Ag", "RPBE": 0.038, "r²SCAN+rVV10": 0.045}, {"member": "Ta", "RPBE": 0.291, "r²SCAN+rVV10": 0.267}, {"member": "Ir", "RPBE": 0.152, "r²SCAN+rVV10": 0.064}, {"member": "Pt", "RPBE": 0.159, "r²SCAN+rVV10": 0.095}, {"member": "Au", "RPBE": 0.079, "r²SCAN+rVV10": 0.104}], "agreement": {"margin": 0.02, "r²SCAN+rVV10 against RPBE": {"on_each_member's_sign": {"agree": 12, "disagree": 0}, "on_each_pair's_order": {"agree": 36, "disagree": 12, "too_close_to_tell": 18}, "mean_difference": -0.0295, "mean_absolute_difference_as_percent_of_the_mean_size": 37.9, "mean_absolute_difference_in_changes_between_members_as_percent_of_their_mean_size": 64.2}}}, {"quantity": "adsorption energy, in eV", "methods_and_checks": ["Plane-wave PAW in the DFT code. Sites and paths were searched on a learned potential that was corrected to each member's first method, and were converged in every semilocal one, while any hybrid's values are single points. An adsorption energy is from the clean slab and the free atom, and is negative where the atom binds. Against 26 measured adsorption energies of metal atoms, nearly all on metals, r²SCAN+rVV10's median error is 26% (0.53 eV; always guessing the measured median gives 15%), and it binds too strongly in 21. That misses our mark of 10%."], "members": [{"member": "Al", "RPBE": -3.151, "r²SCAN+rVV10": -3.924}, {"member": "Ti", "RPBE": -4.799, "r²SCAN+rVV10": -4.953}, {"member": "Co", "RPBE": -3.396, "r²SCAN+rVV10": -3.979}, {"member": "Ni", "RPBE": -3.297, "r²SCAN+rVV10": -3.788}, {"member": "Cu", "RPBE": -2.526, "r²SCAN+rVV10": -3.364}, {"member": "Mo", "note": "Its own record lists a doubt.", "RPBE": -3.447, "r²SCAN+rVV10": -3.354}, {"member": "Ru", "RPBE": -4.207, "r²SCAN+rVV10": -4.945}, {"member": "Ag", "RPBE": -1.956, "r²SCAN+rVV10": -2.814}, {"member": "Ta", "RPBE": -6.037, "r²SCAN+rVV10": -6.545}, {"member": "Ir", "RPBE": -5.037, "r²SCAN+rVV10": -5.914}, {"member": "Pt", "RPBE": -4.445, "r²SCAN+rVV10": -5.43}, {"member": "Au", "RPBE": -2.615, "r²SCAN+rVV10": -3.62}], "agreement": {"margin": 0.02, "r²SCAN+rVV10 against RPBE": {"on_each_member's_sign": {"agree": 12, "disagree": 0}, "on_each_pair's_order": {"agree": 58, "disagree": 6, "too_close_to_tell": 2}, "mean_difference": -0.643, "mean_absolute_difference_as_percent_of_the_mean_size": 17.6, "mean_absolute_difference_in_changes_between_members_as_percent_of_their_mean_size": 27.0}}}]}